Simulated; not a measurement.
{"subject": "α-Ga₂O₃ with Ce on 6.25% of the Ga sites (2.6×10²¹ cm⁻³)", "series": ["Dopants on 6.25% of the Ga sites of α-Ga₂O₃ (2.6×10²¹ cm⁻³)", "Ce on Ga in α-Ga₂O₃"], "host": {"name": "α-Ga₂O₃", "space_group": "R-3c", "conventional_vectors_ang": {"a": [4.986, 0.0, 0.0], "b": [-2.493, 4.318, 0.0], "c": [0.0, 0.0, 13.444]}, "about": "Its lattice was relaxed beforehand in our DFT code, with r²SCAN.", "conduction_edge_at": "Γ", "valence_edge_at": "0.45 of the way from Γ to X"}, "cell": {"about": "One neutral dopant in a periodic cell with the undoped lattice, so the dopants form an ordered array, all of them substitutional, with no pairs, clusters or compensating defects. It doesn't show whether so much can be dissolved, or how much of it would be active in a real sample. In particular, one neutral dopant can't form a negative DX centre by taking another's electron.", "formula": "Ga15O24Ce", "nearest_dopants_apart_ang": 7.3, "vectors_ang": [[0.0, -5.757, -4.481], [-4.986, -2.878, 4.481], [-4.986, 2.878, -4.481]]}, "structure": {"method": "r²SCAN in VASP 6.6.1 (our patched build), on a k-mesh of 4×4×4, shifted off Γ, with our own optimiser. PBEsol first relaxed 6 starts with no symmetry in a cell of 80 atoms: the dopant on its site, with its neighbours moved out or in, with a bond broken in either of two ways, and shaken. r²SCAN then relaxed the lowest few there, each with the symmetry that it nearly had, and the best once more with no symmetry and a bond stretched. The lowest, and up to three others that might be lower at this concentration, were then relaxed in this cell. A form with less symmetry is taken only if it's lower by about 0.03 eV. In r²SCAN, a dopant whose valence differs from the replaced atom's began with a moment, and unless one is given lost it, or was lower without it. A hybrid's own relaxation, which wasn't run, might trap a carrier that this leaves free.", "site": "Ga site, beside 6 O", "point_group": "3", "keeps_the_site's_symmetry": true, "dopant's_move_ang": 0.48, "bonds_ang": ["O 2.154", "O 2.154", "O 2.154", "O 2.468", "O 2.468", "O 2.468"], "moment_bohr_magnetons": 0.9, "the_replaced_atom's_bonds_ang": ["O 1.927", "O 1.927", "O 1.927", "O 2.071", "O 2.071", "O 2.071"], "atoms_near_the_dopant_ang": ["Ce 0.000 0.000 0.000", "O -2.117 0.124 -0.378", "O 0.951 -1.895 -0.379", "O 1.166 1.771 -0.378", "O -0.761 -1.378 1.902", "O 1.573 0.030 1.902", "O -0.812 1.348 1.902", "O 1.682 -0.102 -2.461", "O -0.753 1.508 -2.461", "O -0.929 -1.406 -2.461", "Ga -0.014 -2.942 1.059", "Ga 2.554 1.459 1.059", "Ga -2.541 1.483 1.059", "Ga 0.000 0.000 3.195", "Ga -2.568 -1.509 -1.206", "Ga 2.591 -1.470 -1.206", "Ga -0.022 2.979 -1.206", "O -1.535 -2.860 -0.298", "O 3.245 0.101 -0.298", "O -1.710 2.759 -0.298", "Ga 0.000 0.000 -3.420", "Ga 2.513 1.512 -1.793", "Ga -2.566 1.420 -1.793", "Ga 0.054 -2.932 -1.793"]}, "lattice_strain": {"method": "r²SCAN in VASP 6.6.1 (our patched build): the doped cell's stress, less the undoped cell's and corrected for the plane waves' cutoff and the forces left on its atoms, over the host's stiffness. This is the strain that would free the cell, to first order, averaged over the dopant's orientations. It includes the free carriers' own effect. The bands below are at the undoped lattice, and the gap's further change is the undoped host's under this strain, in r²SCAN.", "known_error": "Against measured lattices, for 17 dopants in Si, Ge, diamond, GaAs, GaSb and two oxides, the median error in the strain over the dopants' density was 0.25 Å³, or 9%, with every sign right, which passed our check. In those oxides, Nb's in SrTiO₃ was 1% too large, and Sn's in In₂O₃ 37% too small. It has no layered host. ", "mean_linear_strain_percent": 1.258, "by_axis_percent": {"across c": 1.811, "along c": 0.151}, "linear_strain_over_the_dopants'_density_ang3": 4.85, "gap's_further_change_eV": -0.445}, "bands": {"method": "Each method is a self-consistent run in VASP 6.6.1 (our patched build) on the structure above, with a Gaussian smearing of 0.08 eV and no spin–orbit coupling. Our own script unfolds its orbitals by projecting them on the host's Bloch states. A doped cell's band edge is where most of the weight of the host's edge state has gone, so the dopant's own states may lie in the gap beyond it. Where the dopant splits degenerate states, an edge or valley is the mean of those that fold onto one k-point of the cell. Changes are from the same cell with no dopant, and an edge's own shift is against the mean potential at the cores of the host's atoms beyond the dopant's neighbours. A share on an atom is that of the weight within all the atoms' spheres. Carriers count as free where over half of their orbital (or 35%, if that gives a whole number of them) lies on the host's few states nearest the edge, or nearly all on its nearest dozen, and the edge itself holds some. Two filled orbitals that share one such state evenly count as one. The plane waves reach 430 eV, with the PAW files Ce_GW, Ga_d_GW and O_GW. The undoped host's Fermi surface for that many carriers comes from fine k-meshes of its primitive cell, in the same method, at 0 K, and gives the rigid bands' values. The unfolded band's shift and slope at one pair of k-points then give the values with the dopant, and those with the same carriers in a uniform background in its place. Those points lie away from the array's Bragg planes, on HSE06's surface for the nearest of 0.5, 1, 2 or 3 carriers in the cell. An ordered array also slows an orbital just by mixing in the host's states that it folds nearby, as a random alloy wouldn't. So the slope is divided by that which the same mixture of up to 14 of the nearest would have in the rigid bands. The Fermi level and the edges keep the array's repulsion between those states, except among nearly level ones, whose mean is taken. The optical mass is ne²/ε₀ωp², with ωp unscreened, so a measured plasma edge lies lower by about √ε∞. It has no enhancement by phonons. None of these functionals has the carriers' dynamical screening, which narrows a real doped crystal's gap, and only the hybrid has part of their exchange. The array folds host states near the conduction edge onto each other, and the dopant's self-consistent potential mixes them. The scattering potential is the root-mean-square matrix element between those that first become nearly level, about 1.91 eV from the edge and 0.86 Å⁻¹ apart, times the cell's volume. Where a second band is nearly level at the same wavevector, the mean includes the element with it too, which may be zero by symmetry. In the Born approximation the rate of scattering between them goes as its square. It isn't a mobility, and says nothing of scattering between other states. It's left out where the dopant mixes them strongly with further levels. Levels are from the doped cell's valence edge, and their ranges are over the k-points that were run. The dopant's own are the states with over a quarter of their weight on it, within the energies that were looked at. For these levels, an edge that isn't well defined is taken as the undoped cell's, aligned by the potential at the cores, or, in a cell with no free carriers or partly filled band, as its lowest empty level, if that is higher.", "known_error": "The masses missed our check against measured plasma energies: for 10 pairs of host and dopant, HSE06's median error was 32%, and the meta-GGAs' 19 to 34%. In HSE06, Mo in In₂O₃ got no mass, and counts as a miss. P in Ge was within 1%, Sn in In₂O₃ about 10% too light, C in GaAs 45% too heavy, and Nb in SrTiO₃ 65% too light. Two labs' masses for Al in ZnO themselves differ by a factor of 1.8. The rise of the absorption edge, or of the Fermi level over the valence edge, missed our check: for 10 donors in oxides and GaN, HSE06's was always above the measured one, by a median of 0.24 eV, or 82%, and the meta-GGAs' by 0.23 to 0.29 eV. It had the right order in 39 of the 41 pairs of one lab's samples that differ by over 0.05 eV. The gap's narrowing by carriers missed our check: for Si in β-Ga₂O₃ and Zn in GaAs, HSE06 gave only about 12% of that inferred from measurements, and the meta-GGAs about 5%. Which of a dopant's carriers are bound, and its own levels, weren't checked against measurements, and one dopant in a cell can't be a mixture of charge states. Mo on 6.25% of In₂O₃'s In sites has no free electrons here in HSE06, though measured Mo-doped films have 2 to 5×10²⁰ cm⁻³. In our tests on F in ZnO and Al in Si, a cutoff of 620 eV with finer grids moved the meta-GGAs' change of gap, Fermi level and mass by at most 1%. For Al in 54 atoms of Si, a finer k-mesh moved HSE06's by 3%, 1% and under 1%. The array's shape matters. For 147 dopants in two shapes of cell, scaled to one concentration, r²SCAN's change of gap differed by a median of 0.012 eV (28% of it), and for one in ten by over 0.04 eV, or more than its own size. Between two shapes of cell, for 120 donors and acceptors in r²SCAN, the dopant's effect on the Fermi level differed by a median of 0.006 eV (2% of its depth), and for one in ten by over 0.04 eV (9%). Its effect on the mass differed by under 4% of the mass for nine in ten. ", "HSE06, a screened hybrid": {"k_mesh": "3×3×3, through Γ", "spin": "It was started with a moment, and the array's moments are all parallel. An edge's level is the two spins' mean.", "outcome": "It gives no free carriers.", "moment_bohr_magnetons": {"cell": 1.0, "in_the_dopant's_sphere": 0.93, "in_its_neighbours'": -0.02}, "undoped_gap_eV": 4.616, "conduction_edge": {"shift_eV": 0.263, "weight_kept_percent": 87, "on_the_dopant_percent": 1.1, "minority_spin_over_majority_eV": 0.001}, "valence_edge": {"note": "It isn't well defined, since the dopant spreads its weight over levels that lie well apart.", "split_in_the_minority_spin_between": [{"shift_eV": -0.092, "weight_percent": 40}, {"shift_eV": -0.004, "weight_percent": 39}]}, "gap_between_the_cell's_filled_and_empty_bands_at_the_k_points_run_eV": 1.156, "conduction_band_at_the_level_that_one_electron_for_each_dopant_would_reach": {"slope_over_the_undoped_band's": 1.01, "with_only_the_seven_nearest_put_down_to_the_array": 0.97, "with_the_array's_own_slowing": 0.93, "weight_kept_percent": 87, "on_the_dopant_percent": 1.4, "mostly_in_its_shell": "f", "on_the_replaced_atom_when_undoped_percent": 3.2}, "scattering_potential_for_electrons_eV_ang3": 32.0, "impurity_bands_in_the_gap": [{"spin": "majority", "mean_eV": 0.18, "range_eV": [-0.02, 0.3], "filled_percent": 100, "on_the_dopant_percent": 7, "on_its_neighbours_percent": 45, "can_hold_electrons": 2}, {"spin": "minority", "mean_eV": 0.2, "range_eV": [0.0, 0.32], "filled_percent": 100, "on_the_dopant_percent": 7, "on_its_neighbours_percent": 49, "can_hold_electrons": 2}, {"spin": "majority", "mean_eV": 3.72, "range_eV": [3.71, 3.72], "filled_percent": 100, "on_the_dopant_percent": 98, "on_its_neighbours_percent": 1, "can_hold_electrons": 1}], "dopant's_own_levels": [{"shell": "f", "lies": "in the gap", "spin": "majority", "mean_eV": 3.72, "range_eV": [3.71, 3.72], "filled_percent": 100, "on_the_dopant_percent": 98}], "energies_looked_at_eV": [-1.3, 8.4]}, "r²SCAN, a meta-GGA": {"k_mesh": "6×6×6, shifted off Γ", "spin": "It was started with a moment, and the array's moments are all parallel. An edge's level is the two spins' mean.", "outcome": "States that aren't host-like lie at the Fermi level and pin it, so each dopant gives about 0.09 free electrons to the host's conduction band, or 2.3×10²⁰ cm⁻³. That is our estimate of what the band holds once it has one Fermi level with those states, whose own levels are held fixed. The run's coarse k-mesh counts 0.08. It's more sensitive still to the dopant's bonds, which are r²SCAN's in every method. ", "moment_bohr_magnetons": {"cell": 0.92, "in_the_dopant's_sphere": 0.82, "in_its_neighbours'": -0.03}, "undoped_gap_eV": 3.513, "gap_change_eV": 0.314, "conduction_edge": {"shift_eV": 0.25, "weight_kept_percent": 84, "on_the_dopant_percent": 2.0, "minority_spin_over_majority_eV": 0.015}, "valence_edge": {"shift_eV": -0.064, "weight_kept_percent": 81, "on_the_dopant_percent": 4.0, "split_in_the_majority_spin_between": [{"shift_eV": -0.11, "weight_percent": 27}, {"shift_eV": -0.026, "weight_percent": 51}], "minority_spin_over_majority_eV": 0.001}, "free_electrons": {"with_the_dopant": {"fermi_level_above_the_conduction_edge_eV": 0.491, "fermi_level_above_the_valence_edge_eV": 4.318}, "undoped_with_rigid_bands": {"fermi_level_above_the_conduction_edge_eV": 0.491, "optical_mass_in_electron_masses": 0.315, "optical_mass_by_axis": {"across c": 0.312, "along c": 0.322}, "unscreened_plasma_energy_eV": 1.01, "states_at_the_fermi_level_per_eV_cm3": 8e+20}, "rigid_bands'_change_with_spin_orbit_coupling": {"fermi_level's_depth_eV": 0.0, "optical_mass_percent": 0}}, "impurity_bands_in_the_gap": [{"spin": "majority", "mean_eV": 0.23, "range_eV": [0.05, 0.34], "filled_percent": 100, "on_the_dopant_percent": 7, "on_its_neighbours_percent": 45, "can_hold_electrons": 2}, {"spin": "minority", "mean_eV": 0.26, "range_eV": [0.06, 0.37], "filled_percent": 100, "on_the_dopant_percent": 7, "on_its_neighbours_percent": 47, "can_hold_electrons": 2}], "dopant's_own_levels": [{"shell": "f", "lies": "in the conduction band", "spin": "majority", "mean_eV": 4.28, "range_eV": [4.26, 4.29], "filled_percent": 93, "on_the_dopant_percent": 97}, {"shell": "f", "lies": "in the conduction band", "spin": "majority", "mean_eV": 5.75, "range_eV": [5.19, 6.09], "filled_percent": 0, "on_the_dopant_percent": 92}, {"shell": "f", "lies": "in the conduction band", "spin": "minority", "mean_eV": 6.25, "range_eV": [5.84, 7.26], "filled_percent": 0, "on_the_dopant_percent": 88}], "energies_looked_at_eV": [-1.2, 7.3], "notes": ["We couldn't follow the unfolded band at the sampled k-points, where the dopant mixes strongly with it or another band crosses it, so it's given no mass, and its Fermi level takes the host's band as rigid beyond the edge."]}, "TASK, a meta-GGA made for band gaps": {"k_mesh": "6×6×6, shifted off Γ", "spin": "It was started with a moment, and the array's moments are all parallel. An edge's level is the two spins' mean.", "outcome": "States that aren't host-like lie at the Fermi level and pin it, so each dopant gives about 0.04 free electrons to the host's conduction band, or 1.0×10²⁰ cm⁻³. That is our estimate of what the band holds once it has one Fermi level with those states, whose own levels are held fixed. The run's coarse k-mesh counts 0.07. It's more sensitive still to the dopant's bonds, which are r²SCAN's in every method. ", "moment_bohr_magnetons": {"cell": 0.93, "in_the_dopant's_sphere": 0.87, "in_its_neighbours'": -0.04}, "undoped_gap_eV": 4.581, "conduction_edge": {"shift_eV": 0.225, "weight_kept_percent": 78, "on_the_dopant_percent": 4.6, "split_in_the_majority_spin_between": [{"shift_eV": 0.211, "weight_percent": 78}, {"shift_eV": 0.467, "weight_percent": 8}], "minority_spin_over_majority_eV": 0.028}, "valence_edge": {"note": "It isn't well defined, since the dopant spreads its weight over levels that lie well apart.", "split_in_the_majority_spin_between": [{"shift_eV": -0.085, "weight_percent": 46}, {"shift_eV": 0.004, "weight_percent": 32}]}, "free_electrons": {"with_the_dopant": {"fermi_level_above_the_conduction_edge_eV": 0.261}, "undoped_with_rigid_bands": {"fermi_level_above_the_conduction_edge_eV": 0.273, "optical_mass_in_electron_masses": 0.312, "optical_mass_by_axis": {"across c": 0.308, "along c": 0.32}, "unscreened_plasma_energy_eV": 0.677, "states_at_the_fermi_level_per_eV_cm3": 6e+20}}, "conduction_band_at_the_level_that_one_electron_for_each_dopant_would_reach": {"slope_over_the_undoped_band's": 0.92, "with_only_the_seven_nearest_put_down_to_the_array": 0.88, "with_the_array's_own_slowing": 0.83, "weight_kept_percent": 68, "on_the_dopant_percent": 14.0, "mostly_in_its_shell": "f", "on_the_replaced_atom_when_undoped_percent": 3.3}, "impurity_bands_in_the_gap": [{"spin": "majority", "mean_eV": 0.22, "range_eV": [0.03, 0.33], "filled_percent": 100, "on_the_dopant_percent": 7, "on_its_neighbours_percent": 47, "can_hold_electrons": 2}, {"spin": "minority", "mean_eV": 0.25, "range_eV": [0.04, 0.37], "filled_percent": 100, "on_the_dopant_percent": 7, "on_its_neighbours_percent": 49, "can_hold_electrons": 2}], "dopant's_own_levels": [{"shell": "f", "lies": "in the conduction band", "spin": "majority", "mean_eV": 5.03, "range_eV": [4.93, 5.03], "filled_percent": 94, "on_the_dopant_percent": 97}, {"shell": "f", "lies": "in the conduction band", "spin": "majority", "mean_eV": 6.16, "range_eV": [5.8, 6.37], "filled_percent": 0, "on_the_dopant_percent": 94}, {"shell": "f", "lies": "in the conduction band", "spin": "minority", "mean_eV": 6.9, "range_eV": [6.63, 7.43], "filled_percent": 0, "on_the_dopant_percent": 91}], "energies_looked_at_eV": [-1.2, 8.3], "notes": ["The sampled k-points lie too far beyond this Fermi surface to give a mass with the dopant."]}, "LAK, a meta-GGA made for gaps and bonding": {"k_mesh": "6×6×6, shifted off Γ", "spin": "It was started with a moment, and the array's moments are all parallel. An edge's level is the two spins' mean.", "outcome": "States that aren't host-like lie at the Fermi level and pin it, so each dopant gives about 0.02 free electrons to the host's conduction band, or 5.2×10¹⁹ cm⁻³. That is our estimate of what the band holds once it has one Fermi level with those states, whose own levels are held fixed. The run's coarse k-mesh counts 0.05. It's more sensitive still to the dopant's bonds, which are r²SCAN's in every method. ", "moment_bohr_magnetons": {"cell": 0.94, "in_the_dopant's_sphere": 0.93, "in_its_neighbours'": -0.03}, "undoped_gap_eV": 3.833, "gap_change_eV": 0.319, "conduction_edge": {"shift_eV": 0.256, "weight_kept_percent": 77, "on_the_dopant_percent": 5.0, "split_in_the_majority_spin_between": [{"shift_eV": 0.243, "weight_percent": 77}, {"shift_eV": 0.457, "weight_percent": 9}], "minority_spin_over_majority_eV": 0.024}, "valence_edge": {"shift_eV": -0.064, "weight_kept_percent": 79, "on_the_dopant_percent": 3.7, "split_in_the_minority_spin_between": [{"shift_eV": -0.091, "weight_percent": 45}, {"shift_eV": 0.007, "weight_percent": 34}], "minority_spin_over_majority_eV": -0.003}, "free_electrons": {"with_the_dopant": {"fermi_level_above_the_valence_edge_eV": 4.339}, "undoped_with_rigid_bands": {"fermi_level_above_the_conduction_edge_eV": 0.187, "optical_mass_in_electron_masses": 0.284, "optical_mass_by_axis": {"across c": 0.282, "along c": 0.288}, "unscreened_plasma_energy_eV": 0.502, "states_at_the_fermi_level_per_eV_cm3": 4.3e+20}}, "impurity_bands_in_the_gap": [{"spin": "majority", "mean_eV": 0.24, "range_eV": [0.06, 0.35], "filled_percent": 100, "on_the_dopant_percent": 7, "on_its_neighbours_percent": 46, "can_hold_electrons": 2}, {"spin": "minority", "mean_eV": 0.27, "range_eV": [0.08, 0.38], "filled_percent": 100, "on_the_dopant_percent": 7, "on_its_neighbours_percent": 48, "can_hold_electrons": 2}], "dopant's_own_levels": [{"shell": "f", "lies": "in the conduction band", "spin": "majority", "mean_eV": 4.33, "range_eV": [4.27, 4.34], "filled_percent": 94, "on_the_dopant_percent": 97}, {"shell": "f", "lies": "in the conduction band", "spin": "majority", "mean_eV": 5.79, "range_eV": [5.52, 6.04], "filled_percent": 0, "on_the_dopant_percent": 91}, {"shell": "f", "lies": "in the conduction band", "spin": "majority", "mean_eV": 6.52, "range_eV": [6.41, 6.66], "filled_percent": 0, "on_the_dopant_percent": 91}, {"shell": "f", "lies": "in the conduction band", "spin": "minority", "mean_eV": 6.71, "range_eV": [6.31, 7.8], "filled_percent": 0, "on_the_dopant_percent": 86}], "energies_looked_at_eV": [-1.2, 7.7], "notes": ["We couldn't follow the unfolded band at the sampled k-points, where the dopant mixes strongly with it or another band crosses it, so it's given no mass, and its Fermi level takes the host's band as rigid beyond the edge."]}}, "run_times": ["PBEsol relaxation of a doped cell in VASP, 6 runs (80 atoms): 538 to 3,584 s each on 16 vCPUs (AMD EPYC, Intel Xeon).", "r²SCAN relaxation of a doped cell in VASP, 5 runs (40 to 80 atoms): 2,137 to 7,706 s each on 32 vCPUs (AMD EPYC, Intel Xeon).", "r²SCAN stress of the doped cell in VASP (40 atoms): 2,586 s on 32 vCPUs (AMD EPYC).", "r²SCAN stress of the undoped cell in VASP (40 atoms): 767 s on 16 vCPUs (AMD EPYC).", "r²SCAN bands of the doped cell in VASP (40 atoms): 1,305 s on 32 vCPUs (AMD EPYC).", "r²SCAN bands of the undoped cell in VASP (40 atoms): 551 s on 16 vCPUs (Intel Xeon).", "TASK bands of the doped cell in VASP (40 atoms): 1,815 s on 32 vCPUs (AMD EPYC).", "TASK bands of the undoped cell in VASP (40 atoms): 724 s on 16 vCPUs (AMD EPYC).", "LAK bands of the doped cell in VASP (40 atoms): 1,822 s on 32 vCPUs (AMD EPYC).", "LAK bands of the undoped cell in VASP (40 atoms): 763 s on 16 vCPUs (AMD EPYC).", "HSE06 bands of the doped cell in VASP (40 atoms): 17,496 s on 32 vCPUs (AMD EPYC).", "HSE06 bands of the undoped cell in VASP (40 atoms): 5,121 s on 32 vCPUs (AMD EPYC)."]}